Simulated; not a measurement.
{"formula": "Ti3IrTe6", "space_group": "R-3", "property": "relaxed structure and formation energy", "method": {"name": "r²SCAN", "program": "our DFT code", "known_error": "On compounds other than oxides and halides in our tests, it missed measured formation enthalpies by 0.06 eV per atom and volumes by 1.6% on average. Its competing phases and elements may have used any of our builds. Put on one zero, their energies agreed within 0.13 meV per atom in nine of ten, but about one magnetic run in fifty ended in another state."}, "notes": ["A learned potential took the relaxation's first steps, and DFT finished it. No distortion of lower symmetry was looked for, except any that an order of spins or orbitals brings, so the crystal may be unstable against one.", "The values with spin–orbit coupling rest on a further run, with no atom moved and the spins started along c. All the others leave it out. In our tests on six compounds, our DFT code and VASP differed by 0.01 eV per atom on average in the coupling's effect on the formation energy.", "The hull is built from a list of measured and predicted phases of these elements, in the same method. Most of those were relaxed by a learned potential and then loosely by DFT, which in a few left the potential's cell as it was.", "In our tests the cohesive energies of 22 transition metals missed by 0.4 eV per atom on average, and a compound carries its elements' errors in proportion.", "The states at the Fermi level are averaged over about 0.1 eV.", "A label such as Ti1 counts that element's sites, in the structure's order.", "The formation energy is relative to ω-Ti (lower in r²SCAN than its usual form), fcc Ir and trigonal Te.", "Our list of phases has no other structure of this formula, so none was compared."], "caution": "Some of these results are doubtful; see the notes after them.", "values": {"formation_energy_eV_per_atom": -0.668, "energy_above_hull_meV_per_atom": 118, "cohesive_energy_eV_per_atom": 4.15, "band_gap_eV": 0.0, "states_at_fermi_level_per_eV_per_atom": 0.53, "unenhanced_sommerfeld_coefficient_mJ_per_K2_per_mol_of_atoms": 1.25, "density_g_per_cm3": 7.48, "volume_Å3_per_atom": 24.47, "magnetic_order": "antiferromagnetic", "kind_of_order_is_decided_in_this_method": true, "net_moment_μB_per_formula_unit": 0.0, "formation_energy_with_spin_orbit_eV_per_atom": -0.657, "band_gap_with_spin_orbit_eV": 0.0, "states_at_fermi_level_with_spin_orbit_per_eV_per_atom": 0.51, "dimensions_of_bonding": 3, "is_polar": false, "nearest_neighbours_Å": {"Ir–Te": 2.71, "Ti–Te": 2.77}, "neighbours": {"Ir": "6 Te at 2.71 Å and 2 Ti at 3.15 Å [IrTe₆ octahedron]", "Ti1": "6 Te at 2.77 Å [TiTe₆ octahedron]", "Ti2": "6 Te at 2.79 Å and 1 Ir at 3.15 Å [TiTe₆ octahedron, angles 86 to 93°]", "Te": "1 Ir at 2.71 Å and 3 Ti (1 at 2.77 and 2 at 2.79 Å)"}, "shortest_distances_of_other_pairs_Å": {"Ti–Ti": 3.85}, "lowest_mixture_of_other_formulas": [{"formula": "TiTe2", "space_group": "P-3m1", "share_of_atoms": 0.825, "formation_energy_eV_per_atom": -0.826, "structure_is_from": "the Materials Project"}, {"formula": "TiIr3", "space_group": "Pm-3m", "share_of_atoms": 0.1, "formation_energy_eV_per_atom": -0.782, "structure_is_from": "the Materials Project"}, {"formula": "IrTe2", "space_group": "Pnma", "share_of_atoms": 0.075, "formation_energy_eV_per_atom": -0.346, "structure_is_from": "the Materials Project"}], "energy_above_that_mixture_meV_per_atom": 118}, "structure": {"cell": {"a": 6.669, "c": 19.055}, "sites": [["Ir", "3a", 0, 0, 0], ["Ti", "3b", 0, 0, 0.5], ["Ti", "6c", 0, 0, 0.1651], ["Te", "18f", -0.0001, 0.3386, 0.0787]], "relaxed_in": "r²SCAN", "before_relaxation": {"source": "a guess, made by putting other elements into a known structure and scaling its cell", "space_group": "R-3", "cell": {"a": 6.548, "c": 19.293}, "sites": [["Ir", "3a", 0, 0, 0], ["Ti", "3b", 0, 0, 0.5], ["Ti", "6c", 0, 0, 0.1663], ["Te", "18f", 0.0002, 0.3389, 0.081]]}}, "notes_on_the_results": {"notes": ["Through its 6 Te, Ir shares faces with 2 Ti, and corners with 12 Ti. Through its 6 Te, Ti1 shares edges with 6 Ti, and corners with 6 Ir. Through its 6 Te, Ti2 shares a face with 1 Ir, edges with 6 Ti, and corners with 3 Ir.", "DFT often gives a metal weak moments that the real one lacks, so this one's may not be real."]}, "run_times": {"relaxation_and_ground_state": ["The learned potential PET-MAD, first guess at the structure, which DFT may not use (10 atoms): 11 s on 4 vCPUs (AMD EPYC).", "Our DFT code, r²SCAN single point, 3 runs (10 atoms): from 12 s (200 k-points, light settings) to 25 s (50 k-points, spin-polarised) on 4 vCPUs (AMD EPYC), summing to 49 s.", "Our DFT code, r²SCAN single point, 15 runs (spin-polarised): from 9 s (10 atoms, 200 k-points, light settings) to 1.7 min (20 atoms, 100 k-points, light settings) on 16 vCPUs, summing to 9.2 min.", "Our DFT code, r²SCAN relaxation, 3 runs (spin-polarised): from 16 s (10 atoms, 196 k-points, 4 steps) to 34 s (20 atoms, 98 k-points, 4 steps) on 16 vCPUs (AMD EPYC), summing to 71 s.", "Our DFT code, r²SCAN single point with band energies (20 atoms, 256 k-points, bands at 98 k-points, spin-polarised): 1.7 min on 16 vCPUs (AMD EPYC).", "Our DFT code, r²SCAN single point with density of states (20 atoms, 49 k-points, 392-point k-mesh for the density of states, spin-polarised): 37 s on 16 vCPUs (AMD EPYC).", "Our DFT code, r²SCAN+SOC single point with density of states (20 atoms, 49 k-points, 392-point k-mesh for the density of states): 1.8 min on 16 vCPUs (AMD EPYC).", "Together these used 3.9 vCPU-hours."]}}